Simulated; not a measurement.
{"formula": "Bi3TaO7", "space_group": "P-1", "property": "point defect", "of": {"defect": "interstitial Bi"}, "method": {"name": "r²SCAN supercell at one k-point, searched from several starting structures in PBEsol, relaxed in VASP, given its energies by single points in our DFT code, corrected for its size, and set against HSE06's band edges", "program": "VASP 6.6.1 for the supercells' structures, with our DFT code for their energies, our DFT code for the band edges and the permittivity, and pydefect 0.10.1 for the correction", "known_error": "This sort of defect wasn't checked systematically, but donors' levels deeper than 0.1 eV were 0.4 eV from measured ones on average, and anion vacancies' 0.6 eV; formation energies were 0.5 eV off for Schottky and Frenkel pairs, nearly all in halides, and a like calculation of neutral oxygen vacancies was 0.8 eV off. All those tests but the oxygen vacancies' had VASP's energies for the supercells, and not our DFT code's. The cells weren't relaxed again in our DFT code, which would usually change the energies only slightly. A capture's relaxation and emission peak are more sensitive to that."}, "notes": ["Charges from +3 to −1 were calculated, in a supercell of 66 atoms whose images lie 10.0 Å apart. There, at one mean-value k-point, away from Γ, VASP relaxed 21 defect structures with PBEsol, and then, with r²SCAN, the best at each charge that the defect held. A relaxation stops, often at its first step in the second functional, once it is predicted to gain under 4 meV more in the first or 8 meV in the second, and that gain is counted. One that runs out of steps may have up to 50 meV left. The size correction (after Kumagai and Oba) uses a static permittivity of 40 to 120 by axis.", "Each charge's spin was chosen at a k-point that splits degenerate levels, and in PBEsol unless another came close there, so a higher one may be the true one. Only its likeliest places were calculated, so a lower one may have been missed. Only the nearest neighbours are listed, so longer bonds may be left out. In such a compound of Bi and Ta, HSE06's gap may be too wide as well as too narrow, and the levels' depths err with it. The edges' error also passes into the formation energies of charged states, and of those with a shallow or localised carrier.", "The remaining notes are on the crystal's structure and ground state.", "With spin–orbit coupling a gap in r²SCAN is usually too narrow, so it needn't be nearer the real one than the gap without."], "caution": "The crystal's structure or ground state is in some doubt; see the notes after the results.", "values": {"host_band_gap_eV": 3.73, "stable_charges": [3, 1, -1], "further_charges_may_be_stable": true, "transition_levels": [{"charges": "+3/+1", "above_valence_band_eV": 2.53, "below_conduction_band_eV": 1.19}, {"charges": "+1/-1", "above_valence_band_eV": 2.69, "below_conduction_band_eV": 1.04}], "formation_energy_with_fermi_level_at_valence_band_top_eV": {"+3": -3.25, "+2": -0.26, "+1": 1.81, "0": 4.92, "-1": 7.19}, "formation_energy_with_fermi_level_in_mid_gap_eV": 2.34, "growth_for_these_energies": {"favours_the_defect": "most", "chemical_potentials_from_elements_at_0_K_eV": {"Bi": 0.0}, "in_equilibrium_with": ["elemental Bi"]}, "opposite_growth": {"chemical_potentials_from_elements_at_0_K_eV": {"Bi": -1.59}, "in_equilibrium_with": ["O₂ gas at 1000 K and 1 bar", "solid Bi₄Ta₂O₁₁ from the Materials Project"], "adds_to_formation_energy_eV": 1.59}, "capture_of_a_carrier": {"charge_before": 1, "captures": "hole", "zero_phonon_line_eV": 2.07, "relaxation_energy_eV": 0.92, "mean_phonon_energy_meV": 35, "huang_rhys_factor": 26.4, "classical_barrier_to_nonradiative_capture_eV": 0.36, "emission_peak_if_radiative_eV": 1.16, "emission_width_at_300_K_eV": 0.55}}, "structure": {"cell": {"a": 6.668, "b": 6.979, "c": 7.626, "alpha": 73.2, "beta": 88.99, "gamma": 75.71}, "sites": [["Bi", "2i", 0.2596, 0.4903, 0.3798], ["Bi", "2i", 0.267, 0.5361, 0.8718], ["Bi", "2i", 0.4866, 0.0135, 0.7562], ["Ta", "1a", 0, 0, 0], ["Ta", "1b", 0, 0, 0.5], ["O", "2i", 0.0894, 0.9333, 0.7672], ["O", "2i", 0.1055, 0.6987, 0.1249], ["O", "2i", 0.1008, 0.6979, 0.5294], ["O", "2i", 0.2748, 0.0418, 0.4347], ["O", "2i", 0.2743, 0.0522, 0.0319], ["O", "2i", 0.4734, 0.3346, 0.1298], ["O", "2i", 0.4743, 0.3807, 0.689]], "relaxed_in": "r²SCAN", "starting_structure": "a guess, made by putting other elements into another crystal's structure, and relaxing or resizing it with learned potentials"}, "ground_state": {"method": "r²SCAN", "program": "our DFT code", "energy_above_hull_meV_per_atom": 0, "magnetic_order": "none"}, "notes_on_the_results": {"notes": ["Aligned by the mean electrostatic potential, HSE06's valence-band top lies 0.49 eV below r²SCAN's, and its conduction-band bottom 0.25 eV above r²SCAN's, whose gap is 2.98 eV with the supercell's settings. These values leave out spin–orbit coupling, which narrows the ground state's gap by 0.37 eV. Unless it is said below, a deep level stays put while those edges move, so its depth changes by that edge's shift.", "The formation energies and levels are from single points in our DFT code with r²SCAN, at the same k-point, on the structures that VASP relaxed: the perfect cell's and the defect's at charges of +3, +2, +1, 0 and −1. The elements' energies are our DFT code's too, as the chemical potentials are. The structures, the spins, the orbitals that decide which states count and the relaxation that follows a capture are VASP's. So are r²SCAN's own gap and band edges above, and the energy by which the perfect crystal traps a carrier, which therefore compares only roughly with the energies here.", "The level (+3/+1) takes more than one electron at once (negative U), and there the charge +2 lies 0.46 eV higher. The level (+1/−1) takes more than one electron at once (negative U), and there the charge 0 lies 0.42 eV higher.", "At a charge of +3, it has 5 O at 2.16 to 2.55 Å. At a charge of +1, it has 4 O at 2.22 to 2.47 Å, and one Bi atom has moved 1.0 Å away from it. At a charge of −1, it has 3 O at 2.26 to 2.73 Å, and one Bi atom has moved 1.1 Å away from it.", "At a charge of +1 the defect can capture a hole from the valence-band top, which frees 2.07 eV. The atoms then move, by 6.9 amu^½ Å in mass-weighted distance, and give 0.92 eV to phonons, so the emission peaks at 1.16 eV. Of that relaxation, 0.32 eV is the correction for the cell's size, mostly for the ions' polarisation beyond it. The motion and its forces are only those within the cell. By the forces that set off that motion, the phonons' mean energy is 35 meV, and so the Huang–Rhys factor is 26. That makes the band 0.42 eV wide at half its height in the cold, and 0.55 eV at 300 K. The two states' parabolas cross 0.36 eV up, which is the classical barrier to capture without light. Any error in HSE06's gap passes into these energies. This capture is at the level (+2/+1), 2.07 eV above the valence-band top and 1.65 eV below the conduction-band bottom. That isn't among the levels above, since the state at a charge of +2 misses being stable by 0.46 eV where it comes nearest. In that state, with one unpaired electron and 57% of the atoms' spin on two Bi, it has 5 O at 2.18 to 2.62 Å, and one Bi atom has moved 0.9 Å away from it. Stiff modes rule the phonons' mean energy, so the Huang–Rhys factor is a lower bound. The hole is taken from its band's edge, though by this method it first traps itself in this crystal, by 0.36 eV, which would lower the zero-phonon line by as much. In our tests in GaN, this method's emission peaks were 0.15 to 0.9 eV too low.", "At a charge of −1 at least one starting structure didn't settle, or rearranged the whole cell, and is left out. The search stops at a charge of +3, though the defect has more electrons to lose. So a level may be missing, and the formation energy too high where the Fermi level is low. At a charge of −1, besides the usual starting structures, one of the structures began with this Bi in the void that it takes at a charge of +1, and one in another void that was used for the positive charges. In PBEsol and r²SCAN together, no such starting structure gave a clearly lower state that holds its charge. At −1, r²SCAN relaxed more than one structure, and the first was kept unless another lay over 0.05 eV lower, both with and without the size correction.", "O₂ is taken as no richer than at 1000 K and 1 bar, and all else is at 0 K. With the Fermi level less than 1.08 eV above the valence-band top its energy is below zero, so it would form until it had pushed the Fermi level back.", "The remaining notes are on the crystal's structure and ground state.", "Learned potentials relaxed some other structures of this formula and put them higher, and DFT didn't calculate them, so one may still be lower.", "Without spin–orbit coupling, a wide gap in r²SCAN of an oxide of Bi is typically within about 10% of the measured edge of absorption."]}, "run_times": {"this_property": ["Our DFT code, r²SCAN single point, 7 runs: from 17 s (66 atoms, 1 k-point) to 1.9 min (67 atoms, 1 k-point, spin-polarised) on 4 vCPUs, summing to 6.7 min.", "Our DFT code, HSE06 single point with band energies (22 atoms, 18 k-points, bands at 5 k-points): 1.8 min on 16 vCPUs (AMD EPYC).", "Our DFT code, r²SCAN single point with band energies (22 atoms, 75 k-points, bands at 4 k-points): 15 s on 16 vCPUs (Intel Xeon).", "Our DFT code, r²SCAN DFPT Γ-point phonons, permittivity and Born charges with their ground state (22 atoms, 36 k-points, further k-points of its own for the field's response): 92 s on 16 vCPUs (AMD EPYC).", "Our DFT code, r²SCAN DFPT Γ-point phonons with their ground state (22 atoms, 120 k-points): 3.4 min on 16 vCPUs (AMD EPYC).", "pydefect, finite-size charge corrections, 27 runs: 2 to 6 s each on 4 vCPUs, summing to 73 s.", "Its runs, timed or not, include those on the perfect crystal, and any on an element, but not those behind its hull of competing phases."]}}